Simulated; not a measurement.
{"formula": "Rb2LiBiCl6", "space_group": "Fm-3m", "property": "Bader charges", "method": {"name": "r²SCAN+rVV10, with Bader's analysis of the density", "program": "our DFT code", "known_error": "In our tests on over 100 crystals, our DFT code's and VASP's mean charges of an element differed by 0.01 e in the median, and by about 0.3 e at most, in perchlorates, where our DFT code's match a calculation with all the electrons."}, "notes": ["A Bader charge is not an oxidation state: in a salt it's usually smaller, and in an alloy it also counts how the atoms share the space.", "Our own script averages the atoms' charges, and gives any maximum of the density on a bond between two like atoms of a non-metal or metalloid to those atoms.", "The values leave out spin–orbit coupling.", "The remaining notes are on the crystal's structure and ground state.", "Without spin–orbit coupling, the gap in r²SCAN+rVV10 of a compound of Pb, Bi or Po can be far wider than the real one, as it is in PbTe and Bi₂Te₃.", "With spin–orbit coupling a gap in r²SCAN+rVV10 is usually too narrow, so it needn't be nearer the real one than the gap without."], "structure": {"cell": {"a": 10.384}, "sites": [["Rb", "8c", 0.25, 0.25, 0.25], ["Li", "4a", 0, 0, 0], ["Bi", "4b", 0.5, 0.5, 0.5], ["Cl", "24e", 0.2418, 0, 0]], "relaxed_in": "r²SCAN+rVV10", "starting_structure": "a calculated one from the Materials Project"}, "values": {"mean_charges_e": {"Rb": 0.89, "Li": 0.91, "Bi": 1.76, "Cl": -0.74}, "mean_basin_volumes_Å3": {"Rb": 29.8, "Li": 3.5, "Bi": 19.2, "Cl": 32.9}}, "ground_state": {"method": "r²SCAN+rVV10", "program": "our DFT code", "energy_above_hull_meV_per_atom": 23, "magnetic_order": "none"}, "run_times": {"this_property": ["Our DFT code, r²SCAN+rVV10 single point with Bader charges (10 atoms, 5×5×5 k-mesh): 33 s on 4 vCPUs (Intel Xeon)."]}}